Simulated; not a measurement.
{"series": "IrCl(CO)3* + H* → Ir(CO)3* + HCl*, on the clean faces of conductors", "what_changes": "the face", "about": "These values are gathered from the members' own records, and the series may have further members that aren't given here. A pair of members is compared in the methods that have both. The methods disagree on it if two put it in opposite orders, each by more than any stated margin, and it's otherwise too close to tell if one is within that margin. Signs are counted likewise. A percentage is null where the mean size is within the margin. Agreement between methods doesn't show that they're right.", "quantities": [{"quantity": "the reaction's energy, in eV", "methods_and_checks": ["Plane-wave PAW DFT. rev-vdW-DF2 made the structures and vibrations, from starts that learned potentials proposed, and r²SCAN+rVV10, optB88-vdW and RPBE are single points on those structures. optB88-vdW is close kin to rev-vdW-DF2, so their agreement shows little, and RPBE has no dispersion, so it binds large fragments too weakly. A star marks what is adsorbed. Each fragment is alone in its cell on a clean face, where a film that grows is crowded and rough. Energies are electronic, with no zero-point energy unless they say so. Against 9 binding energies of H, O and small molecules on Ru, Rh and Ir, derived from measurements, the mean absolute error was 0.33 eV (29% of the mean size) in rev-vdW-DF2, 0.49 (43%) in r²SCAN+rVV10, 0.33 (29%) in optB88-vdW and 0.29 (25%) in RPBE. In rev-vdW-DF2, all of them were too strong. RPBE's error is mostly that of NH₃ and two alkanes, which it binds too weakly or not at all. In rev-vdW-DF2, 7 differences between them of over 0.2 eV (0.61 on average) were 25% off, and 100% had the right sign. So rev-vdW-DF2 missed our pass mark (0.2 eV and 25%, with differences under 50% off and 85% right in sign). Trends between faces are barely tested. No measured case had a halogen, a precursor or a large ligand, or was on Mo or a compound. In all 26 whole reactions that were checked against tabulated enthalpies (of metal halides, carbonyls and RuO₄), all four methods put the way from the gaseous precursor to the film too far uphill, by a mean 1.6 to 1.9 eV a molecule (47% to 57% of the mean size). Their spread doesn't show this error, and how it's shared among the steps is unknown."], "members": [{"member": "Ir(111)", "rev-vdW-DF2": 1.0, "r²SCAN+rVV10": 1.22, "optB88-vdW": 0.96, "RPBE": 0.6}, {"member": "IrAl(110)", "rev-vdW-DF2": 0.79, "r²SCAN+rVV10": 1.01, "optB88-vdW": 0.71, "RPBE": 0.31}, {"member": "IrSi(011)", "rev-vdW-DF2": 0.5, "r²SCAN+rVV10": 0.63, "optB88-vdW": 0.62, "RPBE": 0.56}], "agreement": {"margin": 0.05, "all methods but RPBE": {"on_each_member's_sign": {"agree": 3, "disagree": 0}, "on_each_pair's_order": {"agree": 3, "disagree": 0}}, "all methods": {"on_each_member's_sign": {"agree": 3, "disagree": 0}, "on_each_pair's_order": {"agree": 1, "disagree": 1, "too_close_to_tell": 1}}, "r²SCAN+rVV10 against rev-vdW-DF2": {"on_each_member's_sign": {"agree": 3, "disagree": 0}, "on_each_pair's_order": {"agree": 3, "disagree": 0}, "mean_difference": 0.19, "mean_absolute_difference_as_percent_of_the_mean_size": 24.9, "mean_absolute_difference_in_changes_between_members_as_percent_of_their_mean_size": 18.0}, "optB88-vdW against rev-vdW-DF2": {"on_each_member's_sign": {"agree": 3, "disagree": 0}, "on_each_pair's_order": {"agree": 3, "disagree": 0}, "mean_difference": 0.0, "mean_absolute_difference_as_percent_of_the_mean_size": 10.5, "mean_absolute_difference_in_changes_between_members_as_percent_of_their_mean_size": 40.0}, "RPBE against rev-vdW-DF2": {"on_each_member's_sign": {"agree": 3, "disagree": 0}, "on_each_pair's_order": {"agree": 1, "disagree": 1, "too_close_to_tell": 1}, "mean_difference": -0.273, "mean_absolute_difference_as_percent_of_the_mean_size": 41.0, "mean_absolute_difference_in_changes_between_members_as_percent_of_their_mean_size": 108.0}}}, {"quantity": "the barrier, as the rise from the reactants to the highest of them, the top and the products, in eV", "methods_and_checks": ["Plane-wave PAW DFT. rev-vdW-DF2 made the structures and vibrations, from starts that learned potentials proposed, and r²SCAN+rVV10, optB88-vdW and RPBE are single points on those structures. optB88-vdW is close kin to rev-vdW-DF2, so their agreement shows little, and RPBE has no dispersion, so it binds large fragments too weakly. A star marks what is adsorbed. Each fragment is alone in its cell on a clean face, where a film that grows is crowded and rough. Energies are electronic, with no zero-point energy unless they say so. Against 15 barriers of small molecules on Ru, Rh, Ir and NiAl, derived from measurements (three are those of functionals that match molecular beams, one of them RPBE), the mean absolute error was 0.41 eV (46% of the mean size) in rev-vdW-DF2, 0.50 (55%) in r²SCAN+rVV10, 0.35 (39%) in optB88-vdW and 0.16 (18%) in RPBE. On average rev-vdW-DF2 put the 7 from the gas 0.56 eV (77%) too low, the 5 splittings on the surface 0.29 eV (31%) too low and the 3 recombinations 0.28 eV (22%) too high. In rev-vdW-DF2, 29 differences between them of over 0.2 eV (0.87 on average) were 58% off, and 86% had the right sign. So rev-vdW-DF2 missed our pass mark (0.2 eV and 25%, with differences under 50% off and 85% right in sign). RPBE met it. Trends between faces are barely tested. No measured case had a halogen, a precursor or a large ligand, or was on Mo or a silicide. In all 26 whole reactions that were checked against tabulated enthalpies (of metal halides, carbonyls and RuO₄), all four methods put the way from the gaseous precursor to the film too far uphill, by a mean 1.6 to 1.9 eV a molecule (47% to 57% of the mean size). Their spread doesn't show this error, and how it's shared among the steps is unknown."], "members": [{"member": "Ir(111)", "rev-vdW-DF2": 1.1, "r²SCAN+rVV10": 1.29, "optB88-vdW": 1.11, "RPBE": 0.95}, {"member": "IrAl(110)", "note": "The Ir–Cl distance is already 2.97 Å in the minimum before this saddle, which is past what counts as a bond. ", "rev-vdW-DF2": 0.95, "r²SCAN+rVV10": 1.12, "optB88-vdW": 0.89, "RPBE": 0.61}, {"member": "IrSi(011)", "rev-vdW-DF2": 1.34, "r²SCAN+rVV10": 1.56, "optB88-vdW": 1.33, "RPBE": 1.26}], "agreement": {"margin": 0.05, "all methods but RPBE": {"on_each_member's_sign": {"agree": 3, "disagree": 0}, "on_each_pair's_order": {"agree": 3, "disagree": 0}}, "all methods": {"on_each_member's_sign": {"agree": 3, "disagree": 0}, "on_each_pair's_order": {"agree": 3, "disagree": 0}}, "r²SCAN+rVV10 against rev-vdW-DF2": {"on_each_member's_sign": {"agree": 3, "disagree": 0}, "on_each_pair's_order": {"agree": 3, "disagree": 0}, "mean_difference": 0.193, "mean_absolute_difference_as_percent_of_the_mean_size": 17.1, "mean_absolute_difference_in_changes_between_members_as_percent_of_their_mean_size": 12.8}, "optB88-vdW against rev-vdW-DF2": {"on_each_member's_sign": {"agree": 3, "disagree": 0}, "on_each_pair's_order": {"agree": 3, "disagree": 0}, "mean_difference": -0.02, "mean_absolute_difference_as_percent_of_the_mean_size": 2.4, "mean_absolute_difference_in_changes_between_members_as_percent_of_their_mean_size": 17.9}, "RPBE against rev-vdW-DF2": {"on_each_member's_sign": {"agree": 3, "disagree": 0}, "on_each_pair's_order": {"agree": 3, "disagree": 0}, "mean_difference": -0.19, "mean_absolute_difference_as_percent_of_the_mean_size": 16.8, "mean_absolute_difference_in_changes_between_members_as_percent_of_their_mean_size": 66.7}}}]}